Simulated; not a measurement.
{"material": "amorphous Si₄₆Li₂₃Ti₁₉Al₁₂ oxide", "family": "silicate glasses and oxynitrides", "design": {"base": "Si", "second": "Ti", "second_percent": 19, "third": "Li", "third_percent": 23, "fourth": "Al", "fourth_percent": 12, "nitrogen": 0}, "nominal_atomic_percent": {"Al": 4.62, "Li": 8.86, "O": 61.46, "Si": 17.73, "Ti": 7.32}, "method": "One cell of this glass, which learned potentials quenched from the melt and DFT then relaxed. One cell's values scatter about the glass's. Springs kept the hot anions from pairing. So fast a quench leaves more disorder than a real glass has, and the composition may really crystallise or unmix. VASP then calculated the cells in r²SCAN+rVV10 at one k-point, without spin. A cell counts as relaxed if no force is over 0.15 eV/Å. A learned potential proposes how the ions follow a strain or a field, and directions in which it slides are pinned. That can leave one cell's modulus a fifth too high. The moduli are Voigt's averages, an upper bound. Neighbours are counted within 1.32 times the cation's usual distance to its three nearest anions, and their means are over the cations. The mean bond length averages each kind of bond's median. The formation energy is from the elements' crystals and molecules, whose runs had their own cutoff and k-meshes, with no correction. The electrons' responses are plain r²SCAN's. The spectrum is of independent electrons on a finer mesh, with the empty bands raised by HSE06's shift. Tauc's line is fitted where α is 30,000 to 200,000 per cm, and no gap is given where it ends well below the cells' lowest transitions. The index is at 633 nm, from ε∞ in a finite field, with that spectrum's dispersion.", "check_against_measurements": {"summary": "Against measurements on dense films and bulk glasses of oxides and oxynitrides, this method's mean error, and its root-mean-square error in a change, were: density 1% low and 5% (45 cases); Young's modulus 18% low and 21% (29 cases); index 1% high and 3% (34 cases); dielectric constant κ 3% low and 37% (76 cases); Tauc gap 13% low and 23% (31 cases, and 1 with no value). Over amorphous materials of all sorts, they were 1% high and 2% for 50 bond lengths, and 1% high and 13% for 53 coordination numbers. No formation energy or thermal conductivity was compared.", "properties": {"density": {"bar": "met", "least_change_taken_as_resolved": "12%"}, "Young's modulus": {"bar": "missed, with an error in a change of 21% (23% among films), against a bar of 11% and 64% for predicting no change", "least_change_taken_as_resolved": "26%"}, "refractive index": {"bar": "missed, with an error in a change of 4.1% among films, against a bar of 3.5% and 19% for predicting no change", "least_change_taken_as_resolved": "7%"}, "dielectric constant κ": {"bar": "missed, with an error in a change of 37% (45% among films), against a bar of 15% and 90% for predicting no change", "least_change_taken_as_resolved": "57%"}, "Tauc gap": {"bar": "missed, with an error in a change of 23%, against a bar of 9% and 39% for predicting no change", "least_change_taken_as_resolved": "26%"}, "mean bond length": {"bar": "missed, with an error in a change of 2.7% among films, against a bar of 2% and 22% for predicting no change", "least_change_taken_as_resolved": "4%"}, "mean coordination number": {"bar": "missed, with an error in a change of 13% (15% among films), against a bar of 10% and 69% for predicting no change", "least_change_taken_as_resolved": "17%"}}}, "atoms_in_the_cell": {"Al": 5, "Li": 9, "O": 62, "Si": 18, "Ti": 7}, "density_g_per_cm3": 2.73, "youngs_modulus_gpa": 83.581, "mean_coordination": 4.359, "mean_bond_length_angstrom": 1.803, "formation_energy_ev_per_atom": -2.998, "static_dielectric_constant": 7.69, "refractive_index": 1.687, "tauc_gap_ev": 4.683, "bulk_modulus_gpa": 54.154, "shear_modulus_gpa": 33.627, "electronic_dielectric_constant": 2.777, "hse06_gap_between_levels_at_gamma_ev": 4.416, "failures": [], "structure_from_the_learned_potential": {"cubic_cell_side_angstrom": 10.721, "positions_angstrom": {"Al": [[8.638, 6.03, 6.791], [7.028, 4.637, 2.017], [6.473, 2.768, 10.02], [5.021, 5.115, 10.188], [3.615, 8.217, 3.91]], "Li": [[5.052, 5.703, 4.562], [7.39, 3.436, 5.145], [5.525, 0.157, 1.159], [10.285, 4.021, 5.508], [7.447, 7.719, 2.39], [3.501, 2.962, 1.128], [2.055, 6.106, 1.571], [6.152, 8.323, 0.07], [2.333, 10.632, 2.122]], "O": [[5.733, 5.584, 2.797], [2.181, 3.038, 10.137], [10.474, 3.066, 9.106], [6.624, 9.343, 9.046], [0.793, 7.842, 1.293], [0.739, 9.766, 3.102], [0.988, 5.336, 9.875], [1.48, 0.62, 5.316], [4.754, 3.11, 9.674], [10.155, 4.385, 3.544], [9.091, 10.565, 7.905], [5.707, 1.099, 2.914], [2.159, 8.405, 4.927], [9.372, 2.426, 6.76], [10.46, 7.406, 3.671], [6.041, 3.235, 6.407], [7.77, 7.571, 4.282], [7.674, 1.439, 4.746], [3.912, 9.865, 3.335], [4.773, 7.653, 8.16], [6.764, 6.889, 6.598], [3.104, 1.577, 3.532], [6.526, 4.124, 0.406], [5.071, 7.64, 4.714], [10.307, 6.094, 5.918], [8.308, 5.835, 2.285], [1.893, 4.315, 2.717], [3.143, 0.95, 9.115], [9.68, 10.416, 5.262], [8.672, 10.443, 10.563], [8.83, 4.734, 7.914], [4.004, 4.025, 4.464], [1.76, 6.547, 7.626], [9.211, 8.973, 1.942], [7.924, 2.448, 9.03], [4.643, 10.11, 7.42], [6.761, 9.355, 1.442], [3.225, 2.98, 7.51], [3.533, 7.094, 2.519], [7.326, 3.197, 2.96], [0.604, 2.04, 3.054], [0.419, 8.72, 6.606], [0.102, 3.633, 0.955], [6.609, 9.484, 5.687], [8.911, 7.534, 7.727], [5.393, 6.717, 0.448], [2.362, 7.493, 10.045], [6.135, 5.449, 8.791], [6.368, 1.043, 10.354], [1.897, 9.97, 0.183], [4.843, 0.776, 5.32], [3.875, 4.886, 1.025], [0.038, 8.652, 9.577], [4.293, 9.524, 10.019], [8.205, 0.749, 2.219], [8.188, 5.132, 5.24], [1.618, 3.247, 5.072], [3.568, 5.363, 9.149], [4.581, 5.555, 6.556], [2.163, 5.851, 4.876], [6.88, 0.739, 7.22], [3.708, 0.85, 0.984]], "Si": [[5.738, 10.677, 6.387], [9.115, 3.215, 8.209], [10.635, 8.492, 2.508], [3.277, 0.025, 10.424], [0.726, 3.766, 10.169], [4.62, 6.139, 1.754], [3.337, 2.568, 9.044], [1.25, 8.509, 10.59], [2.462, 4.43, 4.267], [0.386, 3.597, 2.54], [7.259, 1.619, 3.195], [5.528, 6.319, 7.618], [2.216, 6.152, 9.124], [8.176, 10.089, 1.352], [5.06, 9.147, 8.639], [1.672, 1.818, 4.278], [6.563, 7.912, 5.268], [4.41, 0.607, 3.77]], "Ti": [[9.919, 8.891, 7.994], [7.562, 0.247, 9.218], [8.63, 0.797, 6.231], [4.458, 3.726, 6.322], [0.682, 9.759, 5.003], [1.179, 6.958, 5.985], [9.07, 6.028, 3.91]]}}, "structure_relaxed_by_dft": {"cubic_cell_side_angstrom": 10.728, "positions_angstrom": {"Al": [[8.631, 6.036, 6.786], [7.045, 4.647, 2.018], [6.475, 2.782, 10.024], [5.02, 5.116, 10.203], [3.618, 8.219, 3.921]], "Li": [[5.085, 5.704, 4.566], [7.381, 3.438, 5.154], [5.524, 0.143, 1.15], [10.301, 4.016, 5.539], [7.456, 7.714, 2.396], [3.502, 2.959, 1.16], [2.056, 6.107, 1.55], [6.186, 8.313, 0.065], [2.321, 10.634, 2.123]], "O": [[5.759, 5.611, 2.792], [2.18, 3.04, 10.156], [10.48, 3.073, 9.114], [6.632, 9.35, 9.056], [0.798, 7.844, 1.285], [0.762, 9.771, 3.108], [0.992, 5.336, 9.911], [1.51, 0.616, 5.331], [4.755, 3.119, 9.683], [10.155, 4.376, 3.56], [9.086, 10.579, 7.905], [5.718, 1.089, 2.909], [2.168, 8.408, 4.943], [9.383, 2.43, 6.767], [10.478, 7.412, 3.677], [6.019, 3.242, 6.422], [7.79, 7.579, 4.3], [7.671, 1.435, 4.752], [3.917, 9.864, 3.339], [4.779, 7.659, 8.17], [6.761, 6.884, 6.604], [3.116, 1.581, 3.532], [6.536, 4.132, 0.409], [5.079, 7.653, 4.724], [10.296, 6.102, 5.903], [8.328, 5.843, 2.287], [1.884, 4.313, 2.709], [3.147, 0.957, 9.122], [9.709, 10.432, 5.272], [8.683, 10.462, 10.564], [8.83, 4.74, 7.911], [4.021, 4.048, 4.445], [1.73, 6.501, 7.623], [9.237, 8.993, 1.946], [7.931, 2.452, 9.039], [4.649, 10.114, 7.426], [6.782, 9.361, 1.444], [3.204, 3.002, 7.525], [3.534, 7.094, 2.533], [7.324, 3.203, 2.961], [0.607, 2.035, 3.078], [0.418, 8.707, 6.601], [0.08, 3.611, 0.964], [6.625, 9.491, 5.705], [8.905, 7.557, 7.697], [5.386, 6.724, 0.441], [2.352, 7.509, 10.016], [6.131, 5.441, 8.798], [6.363, 1.053, 10.35], [1.89, 9.975, 0.173], [4.852, 0.766, 5.317], [3.882, 4.89, 1.037], [0.019, 8.662, 9.573], [4.292, 9.538, 10.027], [8.22, 0.761, 2.216], [8.179, 5.136, 5.236], [1.643, 3.256, 5.078], [3.569, 5.367, 9.165], [4.569, 5.563, 6.557], [2.162, 5.861, 4.86], [6.886, 0.752, 7.226], [3.699, 0.852, 0.995]], "Si": [[5.746, 10.687, 6.394], [9.121, 3.222, 8.216], [10.657, 8.498, 2.511], [3.272, 0.03, 10.434], [0.719, 3.763, 10.192], [4.627, 6.151, 1.76], [3.333, 2.577, 9.058], [1.239, 8.515, 10.582], [2.473, 4.441, 4.25], [0.376, 3.589, 2.55], [7.265, 1.622, 3.196], [5.522, 6.315, 7.626], [2.209, 6.145, 9.128], [8.198, 10.102, 1.354], [5.064, 9.155, 8.65], [1.69, 1.818, 4.292], [6.573, 7.919, 5.281], [4.418, 0.602, 3.764]], "Ti": [[9.922, 8.906, 7.979], [7.564, 0.256, 9.228], [8.644, 0.797, 6.235], [4.432, 3.737, 6.321], [0.704, 9.764, 5.009], [1.172, 6.953, 5.983], [9.082, 6.031, 3.92]]}}, "run_times": ["melt and quench on the learned potential PET-MAD-S 1.6 (with VASP's single points, to correct its pressure), 6 runs (97 to 104 atoms): 2,855 to 8,077 s each on 4 vCPUs (AMD EPYC, Intel Xeon).", "r²SCAN+rVV10 relaxation in VASP, 6 runs (97 to 104 atoms): 286 to 642 s each on 16 vCPUs (AMD EPYC).", "r²SCAN response to a field in VASP, 4 runs (101 to 104 atoms): 963 to 3,103 s each on 16 vCPUs (AMD EPYC, Intel Xeon).", "r²SCAN response to a field in VASP (again, by damped steps, as the Born charges had missed their sum rule), 2 runs (101 to 103 atoms): 1,546 to 1,547 s each on 16 vCPUs (AMD EPYC).", "r²SCAN+rVV10 force constants in VASP, 4 runs (101 to 104 atoms): 626 to 707 s each on 16 vCPUs (AMD EPYC).", "r²SCAN+rVV10 elastic constants in VASP, 6 runs (97 to 104 atoms): 686 to 1,657 s each on 16 vCPUs (AMD EPYC, Intel Xeon).", "HSE06 levels in VASP, 4 runs (101 to 104 atoms): 149 to 218 s each on 16 vCPUs (AMD EPYC).", "r²SCAN optical spectrum in VASP, 4 runs (101 to 104 atoms): 463 to 529 s each on 16 vCPUs (AMD EPYC, Intel Xeon)."]}